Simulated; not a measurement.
{"series": "A molecule breaks one of a surface atom's bonds (the etchant: HF; the proton's relay: MeOH; the surface: β-Si₃N₄(0001) with 6.0 NH₂ and 6.0 NH per nm²; the site: 1; the atom's end groups at first: F; the kind of bond: one to the solid; the earlier steps' gas: HF)", "what_changes": "the number of earlier steps on that atom", "about": "These values are gathered from the members' own records, and the series may have further members that aren't given here. A pair of members is compared in the methods that have both. The methods disagree on it if two put it in opposite orders, each by more than any stated margin, and it's otherwise too close to tell if one is within that margin. Signs are counted likewise. A percentage is null where the mean size is within the margin. Agreement between methods doesn't show that they're right.", "quantities": [{"quantity": "the barrier from the lowest earlier minimum on the surface to the saddle, in eV", "methods_and_checks": [{"for": ["0, (*N)₂(*NH)SiF, bond to *NH (a back bond)"], "about": "Plane-wave PAW DFT on slabs in VASP 6.6.1, with no zero-point terms. A learned potential proposed the structures, r²SCAN+rVV10 converged them, and any other method is a single point on those. Where 17 saddles from the same search were set against experiments, mostly for small molecules on silicon and metals, r²SCAN+rVV10's energy from the gas was off by 0.38 eV on average (70% of their mean size), and too low in 16. Against seven measured activation energies of eliminations from silanes, halodisilanes and germanes in the gas, r²SCAN+rVV10 with zero-point terms was off by 0.18 eV on average (8%), and missed our mark on the changes between like reactions (0.28 eV off, or about 100% of their mean size). On those molecules ωB97M-V (7%) and CCSD(T) (5%) met our marks. The highest step of one atom's removal didn't predict the measured activation energies of eight whole etches of Si and SiO₂, and missed our mark. Three of those, all by halogens or their atoms, had a stage for which no path to a stable product was found, and the other five were off by 0.8 eV on average (about 80%). These checks, and any counts of repeated searches, are from calculations in our DFT code, another code. The quickest 26 of 28 steps that were searched afresh in both codes had the same sort of outcome, though in one a search found only a part of the path. Their r²SCAN+rVV10 barriers and other energies differed by a mean 0.018 eV (under 2%), and by at most 0.05 eV but for two reaction energies (0.13 and 0.28 eV), whose searches probably found different products. The other 2 weren't compared. RPBE has no dispersion term, so can put a state that dispersion binds, as it does a large adsorbed molecule, far too high. The methods' agreement is therefore also counted without it. A value “on a cluster” is a hybrid's on the slab, corrected to the named method on a cluster that is cut from it, and so isn't independent of that hybrid's."}, {"for": ["1, (*N)₂SiF₂, bond to *N (a back bond)", "2, (*N)SiF₃, bond to *N (a back bond)"], "about": "Plane-wave PAW DFT on slabs in VASP 6.6.1, with no zero-point terms. A learned potential proposed the structures, r²SCAN+rVV10 converged them, and any other method is a single point on those. Where 17 saddles from the same search were set against experiments, mostly for small molecules on silicon and metals, r²SCAN+rVV10's energy from the gas was off by 0.38 eV on average (70% of their mean size), and too low in 16. Against seven measured activation energies of eliminations from silanes, halodisilanes and germanes in the gas, r²SCAN+rVV10 with zero-point terms was off by 0.18 eV on average (8%), and missed our mark on the changes between like reactions (0.28 eV off, or about 100% of their mean size). On those molecules ωB97M-V (7%) and CCSD(T) (5%) met our marks. The highest step of one atom's removal didn't predict the measured activation energies of eight whole etches of Si and SiO₂, and missed our mark. Three of those, all by halogens or their atoms, had a stage for which no path to a stable product was found, and the other five were off by 0.8 eV on average (about 80%). These checks, and any counts of repeated searches, are from calculations in our DFT code, another code. The quickest 26 of 28 steps that were searched afresh in both codes had the same sort of outcome, though in one a search found only a part of the path. Their r²SCAN+rVV10 barriers and other energies differed by a mean 0.018 eV (under 2%), and by at most 0.05 eV but for two reaction energies (0.13 and 0.28 eV), whose searches probably found different products. The other 2 weren't compared. RPBE has no dispersion term, so can put a state that dispersion binds, as it does a large adsorbed molecule, far too high. The methods' agreement is therefore also counted without it."}], "members": [{"member": "0, (*N)₂(*NH)SiF, bond to *NH (a back bond)", "note": "Its own record lists a doubt. The bond may stay as a dative one, so this is an addition across it.", "r²SCAN+rVV10": 1.35, "CCSD(T) on a cluster": 1.63, "HSE06-D3(BJ)": 1.41, "rev-vdW-DF2": 1.29, "RPBE": 1.46, "ωB97M-V on a cluster": 1.55}, {"member": "1, (*N)₂SiF₂, bond to *N (a back bond)", "note": "Its own record lists a doubt.", "r²SCAN+rVV10": 1.28, "HSE06-D3(BJ)": 1.37, "rev-vdW-DF2": 1.3, "RPBE": 1.73}, {"member": "2, (*N)SiF₃, bond to *N (a back bond)", "note": "No path was found. It counts from a form of the surface 0.13 eV below the prepared one."}], "agreement": {"margin": 0.03, "all methods but CCSD(T) on a cluster and RPBE and ωB97M-V on a cluster": {"on_each_member's_sign": {"agree": 2, "disagree": 0}, "on_each_pair's_order": {"agree": 0, "disagree": 0, "too_close_to_tell": 1}}, "all methods": {"on_each_member's_sign": {"agree": 2, "disagree": 0}, "on_each_pair's_order": {"agree": 0, "disagree": 1}}, "HSE06-D3(BJ) against r²SCAN+rVV10": {"on_each_member's_sign": {"agree": 2, "disagree": 0}, "on_each_pair's_order": {"agree": 1, "disagree": 0}, "mean_difference": 0.075, "mean_absolute_difference_as_percent_of_the_mean_size": 5.7, "mean_absolute_difference_in_changes_between_members_as_percent_of_their_mean_size": 42.9}, "rev-vdW-DF2 against r²SCAN+rVV10": {"on_each_member's_sign": {"agree": 2, "disagree": 0}, "on_each_pair's_order": {"agree": 0, "disagree": 0, "too_close_to_tell": 1}, "mean_difference": -0.02, "mean_absolute_difference_as_percent_of_the_mean_size": 3.0, "mean_absolute_difference_in_changes_between_members_as_percent_of_their_mean_size": 114.3}, "RPBE against r²SCAN+rVV10": {"on_each_member's_sign": {"agree": 2, "disagree": 0}, "on_each_pair's_order": {"agree": 0, "disagree": 1}, "mean_difference": 0.28, "mean_absolute_difference_as_percent_of_the_mean_size": 21.3, "mean_absolute_difference_in_changes_between_members_as_percent_of_their_mean_size": 485.7}}}, {"quantity": "the largest rise on the whole way from the reactants to the products, any desorption included, in eV", "methods_and_checks": [{"for": ["0, (*N)₂(*NH)SiF, bond to *NH (a back bond)"], "about": "Plane-wave PAW DFT on slabs in VASP 6.6.1, with no zero-point terms. A learned potential proposed the structures, r²SCAN+rVV10 converged them, and any other method is a single point on those. Where 17 saddles from the same search were set against experiments, mostly for small molecules on silicon and metals, r²SCAN+rVV10's energy from the gas was off by 0.38 eV on average (70% of their mean size), and too low in 16. Against seven measured activation energies of eliminations from silanes, halodisilanes and germanes in the gas, r²SCAN+rVV10 with zero-point terms was off by 0.18 eV on average (8%), and missed our mark on the changes between like reactions (0.28 eV off, or about 100% of their mean size). On those molecules ωB97M-V (7%) and CCSD(T) (5%) met our marks. The highest step of one atom's removal didn't predict the measured activation energies of eight whole etches of Si and SiO₂, and missed our mark. Three of those, all by halogens or their atoms, had a stage for which no path to a stable product was found, and the other five were off by 0.8 eV on average (about 80%). These checks, and any counts of repeated searches, are from calculations in our DFT code, another code. The quickest 26 of 28 steps that were searched afresh in both codes had the same sort of outcome, though in one a search found only a part of the path. Their r²SCAN+rVV10 barriers and other energies differed by a mean 0.018 eV (under 2%), and by at most 0.05 eV but for two reaction energies (0.13 and 0.28 eV), whose searches probably found different products. The other 2 weren't compared. RPBE has no dispersion term, so can put a state that dispersion binds, as it does a large adsorbed molecule, far too high. The methods' agreement is therefore also counted without it. A value “on a cluster” is a hybrid's on the slab, corrected to the named method on a cluster that is cut from it, and so isn't independent of that hybrid's."}, {"for": ["1, (*N)₂SiF₂, bond to *N (a back bond)", "2, (*N)SiF₃, bond to *N (a back bond)"], "about": "Plane-wave PAW DFT on slabs in VASP 6.6.1, with no zero-point terms. A learned potential proposed the structures, r²SCAN+rVV10 converged them, and any other method is a single point on those. Where 17 saddles from the same search were set against experiments, mostly for small molecules on silicon and metals, r²SCAN+rVV10's energy from the gas was off by 0.38 eV on average (70% of their mean size), and too low in 16. Against seven measured activation energies of eliminations from silanes, halodisilanes and germanes in the gas, r²SCAN+rVV10 with zero-point terms was off by 0.18 eV on average (8%), and missed our mark on the changes between like reactions (0.28 eV off, or about 100% of their mean size). On those molecules ωB97M-V (7%) and CCSD(T) (5%) met our marks. The highest step of one atom's removal didn't predict the measured activation energies of eight whole etches of Si and SiO₂, and missed our mark. Three of those, all by halogens or their atoms, had a stage for which no path to a stable product was found, and the other five were off by 0.8 eV on average (about 80%). These checks, and any counts of repeated searches, are from calculations in our DFT code, another code. The quickest 26 of 28 steps that were searched afresh in both codes had the same sort of outcome, though in one a search found only a part of the path. Their r²SCAN+rVV10 barriers and other energies differed by a mean 0.018 eV (under 2%), and by at most 0.05 eV but for two reaction energies (0.13 and 0.28 eV), whose searches probably found different products. The other 2 weren't compared. RPBE has no dispersion term, so can put a state that dispersion binds, as it does a large adsorbed molecule, far too high. The methods' agreement is therefore also counted without it."}], "members": [{"member": "0, (*N)₂(*NH)SiF, bond to *NH (a back bond)", "note": "Its own record lists a doubt. The bond may stay as a dative one, so this is an addition across it. It includes the relay's own desorption.", "r²SCAN+rVV10": 1.63, "CCSD(T) on a cluster": 1.69, "HSE06-D3(BJ)": 1.65, "rev-vdW-DF2": 1.6, "RPBE": 1.46, "ωB97M-V on a cluster": 1.64}, {"member": "1, (*N)₂SiF₂, bond to *N (a back bond)", "note": "Its own record lists a doubt.", "r²SCAN+rVV10": 1.28, "HSE06-D3(BJ)": 1.37, "rev-vdW-DF2": 1.3, "RPBE": 1.73}, {"member": "2, (*N)SiF₃, bond to *N (a back bond)", "note": "No path was found. It counts from a form of the surface 0.13 eV below the prepared one."}], "agreement": {"margin": 0.03, "all methods but CCSD(T) on a cluster and RPBE and ωB97M-V on a cluster": {"on_each_member's_sign": {"agree": 2, "disagree": 0}, "on_each_pair's_order": {"agree": 1, "disagree": 0}}, "all methods": {"on_each_member's_sign": {"agree": 2, "disagree": 0}, "on_each_pair's_order": {"agree": 0, "disagree": 1}}, "HSE06-D3(BJ) against r²SCAN+rVV10": {"on_each_member's_sign": {"agree": 2, "disagree": 0}, "on_each_pair's_order": {"agree": 1, "disagree": 0}, "mean_difference": 0.055, "mean_absolute_difference_as_percent_of_the_mean_size": 3.8, "mean_absolute_difference_in_changes_between_members_as_percent_of_their_mean_size": 20.0}, "rev-vdW-DF2 against r²SCAN+rVV10": {"on_each_member's_sign": {"agree": 2, "disagree": 0}, "on_each_pair's_order": {"agree": 1, "disagree": 0}, "mean_difference": -0.005, "mean_absolute_difference_as_percent_of_the_mean_size": 1.7, "mean_absolute_difference_in_changes_between_members_as_percent_of_their_mean_size": 14.3}, "RPBE against r²SCAN+rVV10": {"on_each_member's_sign": {"agree": 2, "disagree": 0}, "on_each_pair's_order": {"agree": 0, "disagree": 1}, "mean_difference": 0.14, "mean_absolute_difference_as_percent_of_the_mean_size": 21.3, "mean_absolute_difference_in_changes_between_members_as_percent_of_their_mean_size": 177.1}}}, {"quantity": "the saddle's energy from the gas, in eV", "methods_and_checks": [{"for": ["0, (*N)₂(*NH)SiF, bond to *NH (a back bond)"], "about": "Plane-wave PAW DFT on slabs in VASP 6.6.1, with no zero-point terms. A learned potential proposed the structures, r²SCAN+rVV10 converged them, and any other method is a single point on those. Where 17 saddles from the same search were set against experiments, mostly for small molecules on silicon and metals, r²SCAN+rVV10's energy from the gas was off by 0.38 eV on average (70% of their mean size), and too low in 16. Against seven measured activation energies of eliminations from silanes, halodisilanes and germanes in the gas, r²SCAN+rVV10 with zero-point terms was off by 0.18 eV on average (8%), and missed our mark on the changes between like reactions (0.28 eV off, or about 100% of their mean size). On those molecules ωB97M-V (7%) and CCSD(T) (5%) met our marks. The highest step of one atom's removal didn't predict the measured activation energies of eight whole etches of Si and SiO₂, and missed our mark. Three of those, all by halogens or their atoms, had a stage for which no path to a stable product was found, and the other five were off by 0.8 eV on average (about 80%). These checks, and any counts of repeated searches, are from calculations in our DFT code, another code. The quickest 26 of 28 steps that were searched afresh in both codes had the same sort of outcome, though in one a search found only a part of the path. Their r²SCAN+rVV10 barriers and other energies differed by a mean 0.018 eV (under 2%), and by at most 0.05 eV but for two reaction energies (0.13 and 0.28 eV), whose searches probably found different products. The other 2 weren't compared. RPBE has no dispersion term, so can put a state that dispersion binds, as it does a large adsorbed molecule, far too high. The methods' agreement is therefore also counted without it. A value “on a cluster” is a hybrid's on the slab, corrected to the named method on a cluster that is cut from it, and so isn't independent of that hybrid's."}, {"for": ["1, (*N)₂SiF₂, bond to *N (a back bond)", "2, (*N)SiF₃, bond to *N (a back bond)"], "about": "Plane-wave PAW DFT on slabs in VASP 6.6.1, with no zero-point terms. A learned potential proposed the structures, r²SCAN+rVV10 converged them, and any other method is a single point on those. Where 17 saddles from the same search were set against experiments, mostly for small molecules on silicon and metals, r²SCAN+rVV10's energy from the gas was off by 0.38 eV on average (70% of their mean size), and too low in 16. Against seven measured activation energies of eliminations from silanes, halodisilanes and germanes in the gas, r²SCAN+rVV10 with zero-point terms was off by 0.18 eV on average (8%), and missed our mark on the changes between like reactions (0.28 eV off, or about 100% of their mean size). On those molecules ωB97M-V (7%) and CCSD(T) (5%) met our marks. The highest step of one atom's removal didn't predict the measured activation energies of eight whole etches of Si and SiO₂, and missed our mark. Three of those, all by halogens or their atoms, had a stage for which no path to a stable product was found, and the other five were off by 0.8 eV on average (about 80%). These checks, and any counts of repeated searches, are from calculations in our DFT code, another code. The quickest 26 of 28 steps that were searched afresh in both codes had the same sort of outcome, though in one a search found only a part of the path. Their r²SCAN+rVV10 barriers and other energies differed by a mean 0.018 eV (under 2%), and by at most 0.05 eV but for two reaction energies (0.13 and 0.28 eV), whose searches probably found different products. The other 2 weren't compared. RPBE has no dispersion term, so can put a state that dispersion binds, as it does a large adsorbed molecule, far too high. The methods' agreement is therefore also counted without it."}], "members": [{"member": "0, (*N)₂(*NH)SiF, bond to *NH (a back bond)", "note": "Its own record lists a doubt. The bond may stay as a dative one, so this is an addition across it.", "r²SCAN+rVV10": -0.2, "CCSD(T) on a cluster": 0.21, "HSE06-D3(BJ)": 0.0, "rev-vdW-DF2": -0.14, "RPBE": 0.88, "ωB97M-V on a cluster": 0.12}, {"member": "1, (*N)₂SiF₂, bond to *N (a back bond)", "note": "Its own record lists a doubt.", "r²SCAN+rVV10": -0.27, "HSE06-D3(BJ)": -0.03, "rev-vdW-DF2": -0.15, "RPBE": 1.06}, {"member": "2, (*N)SiF₃, bond to *N (a back bond)", "note": "No path was found. It counts from a form of the surface 0.13 eV below the prepared one."}], "agreement": {"margin": 0.03, "all methods but CCSD(T) on a cluster and RPBE and ωB97M-V on a cluster": {"on_each_member's_sign": {"agree": 0, "disagree": 0, "too_close_to_tell": 2}, "on_each_pair's_order": {"agree": 0, "disagree": 0, "too_close_to_tell": 1}}, "all methods": {"on_each_member's_sign": {"agree": 0, "disagree": 2}, "on_each_pair's_order": {"agree": 0, "disagree": 1}}, "HSE06-D3(BJ) against r²SCAN+rVV10": {"on_each_member's_sign": {"agree": 0, "disagree": 0, "too_close_to_tell": 2}, "on_each_pair's_order": {"agree": 0, "disagree": 0, "too_close_to_tell": 1}, "mean_difference": 0.22, "mean_absolute_difference_as_percent_of_the_mean_size": 93.6, "mean_absolute_difference_in_changes_between_members_as_percent_of_their_mean_size": 57.1}, "rev-vdW-DF2 against r²SCAN+rVV10": {"on_each_member's_sign": {"agree": 2, "disagree": 0}, "on_each_pair's_order": {"agree": 0, "disagree": 0, "too_close_to_tell": 1}, "mean_difference": 0.09, "mean_absolute_difference_as_percent_of_the_mean_size": 38.3, "mean_absolute_difference_in_changes_between_members_as_percent_of_their_mean_size": 85.7}, "RPBE against r²SCAN+rVV10": {"on_each_member's_sign": {"agree": 0, "disagree": 2}, "on_each_pair's_order": {"agree": 0, "disagree": 1}, "mean_difference": 1.21, "mean_absolute_difference_as_percent_of_the_mean_size": 512.8, "mean_absolute_difference_in_changes_between_members_as_percent_of_their_mean_size": 357.1}}}, {"quantity": "the adsorption energy, in eV", "methods_and_checks": [{"for": ["0, (*N)₂(*NH)SiF, bond to *NH (a back bond)"], "about": "Plane-wave PAW DFT on slabs in VASP 6.6.1, with no zero-point terms. A learned potential proposed the structures, r²SCAN+rVV10 converged them, and any other method is a single point on those. Where 17 saddles from the same search were set against experiments, mostly for small molecules on silicon and metals, r²SCAN+rVV10's energy from the gas was off by 0.38 eV on average (70% of their mean size), and too low in 16. Against seven measured activation energies of eliminations from silanes, halodisilanes and germanes in the gas, r²SCAN+rVV10 with zero-point terms was off by 0.18 eV on average (8%), and missed our mark on the changes between like reactions (0.28 eV off, or about 100% of their mean size). On those molecules ωB97M-V (7%) and CCSD(T) (5%) met our marks. The highest step of one atom's removal didn't predict the measured activation energies of eight whole etches of Si and SiO₂, and missed our mark. Three of those, all by halogens or their atoms, had a stage for which no path to a stable product was found, and the other five were off by 0.8 eV on average (about 80%). These checks, and any counts of repeated searches, are from calculations in our DFT code, another code. The quickest 26 of 28 steps that were searched afresh in both codes had the same sort of outcome, though in one a search found only a part of the path. Their r²SCAN+rVV10 barriers and other energies differed by a mean 0.018 eV (under 2%), and by at most 0.05 eV but for two reaction energies (0.13 and 0.28 eV), whose searches probably found different products. The other 2 weren't compared. RPBE has no dispersion term, so can put a state that dispersion binds, as it does a large adsorbed molecule, far too high. The methods' agreement is therefore also counted without it. A value “on a cluster” is a hybrid's on the slab, corrected to the named method on a cluster that is cut from it, and so isn't independent of that hybrid's."}, {"for": ["1, (*N)₂SiF₂, bond to *N (a back bond)", "2, (*N)SiF₃, bond to *N (a back bond)"], "about": "Plane-wave PAW DFT on slabs in VASP 6.6.1, with no zero-point terms. A learned potential proposed the structures, r²SCAN+rVV10 converged them, and any other method is a single point on those. Where 17 saddles from the same search were set against experiments, mostly for small molecules on silicon and metals, r²SCAN+rVV10's energy from the gas was off by 0.38 eV on average (70% of their mean size), and too low in 16. Against seven measured activation energies of eliminations from silanes, halodisilanes and germanes in the gas, r²SCAN+rVV10 with zero-point terms was off by 0.18 eV on average (8%), and missed our mark on the changes between like reactions (0.28 eV off, or about 100% of their mean size). On those molecules ωB97M-V (7%) and CCSD(T) (5%) met our marks. The highest step of one atom's removal didn't predict the measured activation energies of eight whole etches of Si and SiO₂, and missed our mark. Three of those, all by halogens or their atoms, had a stage for which no path to a stable product was found, and the other five were off by 0.8 eV on average (about 80%). These checks, and any counts of repeated searches, are from calculations in our DFT code, another code. The quickest 26 of 28 steps that were searched afresh in both codes had the same sort of outcome, though in one a search found only a part of the path. Their r²SCAN+rVV10 barriers and other energies differed by a mean 0.018 eV (under 2%), and by at most 0.05 eV but for two reaction energies (0.13 and 0.28 eV), whose searches probably found different products. The other 2 weren't compared. RPBE has no dispersion term, so can put a state that dispersion binds, as it does a large adsorbed molecule, far too high. The methods' agreement is therefore also counted without it."}], "members": [{"member": "0, (*N)₂(*NH)SiF, bond to *NH (a back bond)", "note": "Its own record lists a doubt. The bond may stay as a dative one, so this is an addition across it.", "r²SCAN+rVV10": -1.55, "CCSD(T) on a cluster": -1.41, "HSE06-D3(BJ)": -1.41, "rev-vdW-DF2": -1.43, "RPBE": -0.58, "ωB97M-V on a cluster": -1.43}, {"member": "1, (*N)₂SiF₂, bond to *N (a back bond)", "note": "Its own record lists a doubt.", "r²SCAN+rVV10": -1.55, "HSE06-D3(BJ)": -1.4, "rev-vdW-DF2": -1.45, "RPBE": -0.67}, {"member": "2, (*N)SiF₃, bond to *N (a back bond)", "note": "Its own record lists a doubt. It counts from a form of the surface 0.13 eV below the prepared one.", "r²SCAN+rVV10": -1.37, "HSE06-D3(BJ)": -1.21, "rev-vdW-DF2": -1.24, "RPBE": -0.38}], "agreement": {"margin": 0.03, "all methods but CCSD(T) on a cluster and RPBE and ωB97M-V on a cluster": {"on_each_member's_sign": {"agree": 3, "disagree": 0}, "on_each_pair's_order": {"agree": 2, "disagree": 0, "too_close_to_tell": 1}}, "all methods": {"on_each_member's_sign": {"agree": 3, "disagree": 0}, "on_each_pair's_order": {"agree": 2, "disagree": 0, "too_close_to_tell": 1}}, "HSE06-D3(BJ) against r²SCAN+rVV10": {"on_each_member's_sign": {"agree": 3, "disagree": 0}, "on_each_pair's_order": {"agree": 2, "disagree": 0, "too_close_to_tell": 1}, "mean_difference": 0.15, "mean_absolute_difference_as_percent_of_the_mean_size": 10.1, "mean_absolute_difference_in_changes_between_members_as_percent_of_their_mean_size": 11.1}, "rev-vdW-DF2 against r²SCAN+rVV10": {"on_each_member's_sign": {"agree": 3, "disagree": 0}, "on_each_pair's_order": {"agree": 2, "disagree": 0, "too_close_to_tell": 1}, "mean_difference": 0.117, "mean_absolute_difference_as_percent_of_the_mean_size": 7.8, "mean_absolute_difference_in_changes_between_members_as_percent_of_their_mean_size": 16.7}, "RPBE against r²SCAN+rVV10": {"on_each_member's_sign": {"agree": 3, "disagree": 0}, "on_each_pair's_order": {"agree": 2, "disagree": 0, "too_close_to_tell": 1}, "mean_difference": 0.947, "mean_absolute_difference_as_percent_of_the_mean_size": 63.5, "mean_absolute_difference_in_changes_between_members_as_percent_of_their_mean_size": 61.1}}}, {"quantity": "the reaction energy, in eV", "methods_and_checks": [{"for": ["0, (*N)₂(*NH)SiF, bond to *NH (a back bond)"], "about": "Plane-wave PAW DFT on slabs in VASP 6.6.1, with no zero-point terms. A learned potential proposed the structures, r²SCAN+rVV10 converged them, and any other method is a single point on those. Where 17 saddles from the same search were set against experiments, mostly for small molecules on silicon and metals, r²SCAN+rVV10's energy from the gas was off by 0.38 eV on average (70% of their mean size), and too low in 16. Against seven measured activation energies of eliminations from silanes, halodisilanes and germanes in the gas, r²SCAN+rVV10 with zero-point terms was off by 0.18 eV on average (8%), and missed our mark on the changes between like reactions (0.28 eV off, or about 100% of their mean size). On those molecules ωB97M-V (7%) and CCSD(T) (5%) met our marks. The highest step of one atom's removal didn't predict the measured activation energies of eight whole etches of Si and SiO₂, and missed our mark. Three of those, all by halogens or their atoms, had a stage for which no path to a stable product was found, and the other five were off by 0.8 eV on average (about 80%). These checks, and any counts of repeated searches, are from calculations in our DFT code, another code. The quickest 26 of 28 steps that were searched afresh in both codes had the same sort of outcome, though in one a search found only a part of the path. Their r²SCAN+rVV10 barriers and other energies differed by a mean 0.018 eV (under 2%), and by at most 0.05 eV but for two reaction energies (0.13 and 0.28 eV), whose searches probably found different products. The other 2 weren't compared. RPBE has no dispersion term, so can put a state that dispersion binds, as it does a large adsorbed molecule, far too high. The methods' agreement is therefore also counted without it. A value “on a cluster” is a hybrid's on the slab, corrected to the named method on a cluster that is cut from it, and so isn't independent of that hybrid's."}, {"for": ["1, (*N)₂SiF₂, bond to *N (a back bond)", "2, (*N)SiF₃, bond to *N (a back bond)"], "about": "Plane-wave PAW DFT on slabs in VASP 6.6.1, with no zero-point terms. A learned potential proposed the structures, r²SCAN+rVV10 converged them, and any other method is a single point on those. Where 17 saddles from the same search were set against experiments, mostly for small molecules on silicon and metals, r²SCAN+rVV10's energy from the gas was off by 0.38 eV on average (70% of their mean size), and too low in 16. Against seven measured activation energies of eliminations from silanes, halodisilanes and germanes in the gas, r²SCAN+rVV10 with zero-point terms was off by 0.18 eV on average (8%), and missed our mark on the changes between like reactions (0.28 eV off, or about 100% of their mean size). On those molecules ωB97M-V (7%) and CCSD(T) (5%) met our marks. The highest step of one atom's removal didn't predict the measured activation energies of eight whole etches of Si and SiO₂, and missed our mark. Three of those, all by halogens or their atoms, had a stage for which no path to a stable product was found, and the other five were off by 0.8 eV on average (about 80%). These checks, and any counts of repeated searches, are from calculations in our DFT code, another code. The quickest 26 of 28 steps that were searched afresh in both codes had the same sort of outcome, though in one a search found only a part of the path. Their r²SCAN+rVV10 barriers and other energies differed by a mean 0.018 eV (under 2%), and by at most 0.05 eV but for two reaction energies (0.13 and 0.28 eV), whose searches probably found different products. The other 2 weren't compared. RPBE has no dispersion term, so can put a state that dispersion binds, as it does a large adsorbed molecule, far too high. The methods' agreement is therefore also counted without it."}]}]}